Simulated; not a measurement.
{"material": "amorphous SiO₂/largely crystalline HfO₂ with an oxide layer of 50% Ra and 50% Yb", "family": "dipole layers between amorphous silica and largely crystalline hafnia", "design": {"dopant": "Yb", "codopant": "Ra", "share": 50}, "added_cations_1e14_per_cm2": {"Ra": 3.63, "Yb": 3.63}, "method": "Learned potentials made this structure. NEP89 quenched the two films, and PET-MAD relaxed them, and then, with every mass set to 25 u, melted the middle of the stack at 5000 K, held it at 3200 K for 4.5 ps, cooled it to 1400 K in 9 ps and then to 100 K, and relaxed it. r²SCAN in VASP at 420 eV (PAW, Γ point, dipole correction) then relaxed it for up to 12 steps, towards 0.12 eV/Å. Atoms tagged 0 stayed where the potentials put them, and those tagged 2 moved as one body. A threshold shift is the vacuum step of a blank, which is the same stack with a layer of HfO₂, less this stack's. The learned potential is poor for open 4f shells, so it melted Lu in place of Yb, and only the DFT relaxation tells the two apart. There Yb is trivalent, with its 4f electrons held in the core, so their levels are left out of the gap. Our DFT code has no PAW file of Eu, Gd or Yb with 4f in the core, so VASP calculated these cells. The undoped ones are our DFT code's.", "check_against_measurements": "This method missed its check: for six elements, differences between mean shifts were 0.32 V off, where 0.25 was allowed and predicting no change gives 0.44. That supports a large change's direction, and not its size. The other quantities are unchecked. No measured shift was compared for Ra. No measured shift was compared for Yb.", "limits": "There is no silicon channel, gate metal or fixed charge, and the layer was put at the interface by hand. The potentials have no explicit long-range electrostatics. PET-MAD's energies favour large dipoles more than r²SCAN's do, so it probably exaggerates differences between layers. The slab's free faces can set its gap. The melt's height is fixed by an assumed volume for each oxide, which the added thickness mostly repeats.", "note": "This is one small glass. Its step scatters from glass to glass by 0.6 to 1.2 V, depending on the layer, so only the mean of many is a prediction. A state's shares are of its weight inside VASP's PAW spheres, and another division would give other shares.", "zero_of_the_shifts": "The blank only adds HfO₂ to HfO₂, which should shift nothing, yet its vacuum step lies 0.26 ± 0.05 V from that of the stack with no layer, for an unknown cause. So the zero of these shifts is unsure by about that much, and those from the blank were mostly more negative than the measured ones.", "threshold_shift_of_all_cells_V": {"mean": -0.791, "standard_error": 0.085, "cells": 128, "mean_from_the_stack_with_no_layer": -0.526}, "r2SCAN": {"vacuum_step_hafnia_less_silica_eV": -0.111, "slab_gap_eV": 3.79, "highest_filled_state_shares": {"Si": 0.0, "O": 0.93, "Hf": 0.06, "Ra": 0.01, "Yb": 0.0}, "lowest_empty_state_shares": {"Si": 0.1, "O": 0.38, "Hf": 0.21, "Ra": 0.09, "Yb": 0.22}, "threshold_shift_V": -1.369, "largest_force_left_eV_per_angstrom": 0.078, "dopants": {"Ra": {"effective_coordination_number": 5.84, "oxygen_bond_angstrom": 2.817, "share_of_its_oxygens_on_Si": 0.17, "share_of_its_oxygens_on_Hf": 0.91}, "Yb": {"effective_coordination_number": 4.99, "oxygen_bond_angstrom": 2.187, "share_of_its_oxygens_on_Si": 0.56, "share_of_its_oxygens_on_Hf": 0.61}}, "Si_O_Si_bridges": 41, "oxygens_on_one_Si": 14, "O_O_bonds": 0}, "structure_from_the_learned_potentials": {"cell_angstrom": [10.5, 10.5, 30.0], "elements": "Si O Si O O O O O O Si O O Si O O O Si O O O Si O O O Si O O O O O Si O Si Si Si Si Si Si O O O O O Si Si O O O Si O O Si O Si Si O O Si O Si O O O O Si O O O O O Si O O Hf O O O O O O O O Hf Hf O Hf O O Hf O O O O O O O O O Hf Hf Hf Hf Hf Hf Hf O Hf O O O O O Hf Hf Hf Hf O O O Hf O O O Hf O O O Hf O O O O O Hf Hf O O O O Hf O Hf O O O Ra O Ra O O Yb O O Yb O O Yb Ra Ra Yb O O", "tags": "001010011000010001111111000001010000111000110110110101100110010001101110211221221112112121212112221212111221111211212211222211222212122112121221111111111111111111", "positions_angstrom": [[4.132, 8.754, 6.101], [2.688, 8.373, 5.399], [5.423, 1.308, 15.036], [7.721, 10.191, 6.462], [6.612, 5.482, 14.269], [3.812, 10.216, 6.709], [1.936, 1.716, 6.22], [4.065, 2.967, 10.383], [1.766, 9.301, 11.098], [5.612, 3.394, 6.813], [0.353, 2.418, 8.309], [10.269, 0.332, 6.816], [8.254, 7.881, 8.637], [9.31, 2.837, 10.48], [8.756, 3.938, 8.072], [3.432, 5.638, 8.519], [9.342, 2.672, 8.903], [1.81, 1.752, 10.945], [1.977, 7.135, 12.47], [4.801, 2.79, 14.821], [3.562, 7.213, 11.978], [6.631, 2.604, 10.753], [8.212, 4.356, 12.226], [1.155, 6.836, 10.064], [0.407, 1.832, 6.771], [3.043, 1.366, 8.489], [9.001, 9.326, 8.619], [4.945, 4.82, 6.39], [0.233, 7.231, 5.721], [6.269, 0.719, 13.72], [9.237, 6.753, 6.159], [3.6, 7.365, 10.343], [8.638, 3.799, 6.445], [2.546, 6.866, 9.144], [3.883, 5.871, 6.964], [1.753, 7.31, 6.247], [1.008, 7.859, 11.329], [7.928, 4.944, 15.147], [3.944, 0.302, 10.666], [9.83, 2.774, 5.944], [2.514, 5.866, 6.069], [5.71, 3.415, 8.417], [8.323, 1.943, 12.695], [1.447, 1.607, 12.557], [7.04, 8.724, 6.243], [9.436, 5.137, 14.522], [7.58, 7.726, 12.748], [8.46, 1.379, 8.425], [5.523, 3.584, 9.99], [8.544, 10.178, 14.158], [4.424, 7.41, 6.989], [7.733, 0.434, 13.022], [5.634, 8.903, 5.439], [8.39, 8.476, 11.589], [8.019, 2.979, 11.443], [9.16, 6.843, 7.782], [8.917, 5.226, 5.732], [3.193, 1.648, 10.067], [7.937, 7.615, 10.223], [3.354, 1.25, 6.92], [6.888, 8.104, 7.765], [9.99, 8.208, 11.705], [7.098, 3.296, 6.148], [4.581, 2.198, 6.409], [8.854, 0.055, 7.575], [2.679, 0.488, 12.985], [3.916, 8.769, 12.549], [1.863, 7.658, 7.866], [7.879, 10.043, 11.646], [4.54, 6.131, 12.628], [3.1, 9.982, 11.753], [8.114, 7.74, 5.496], [9.128, 1.558, 24.546], [10.4, 0.029, 15.102], [4.766, 4.908, 16.78], [6.318, 1.556, 24.597], [9.128, 5.061, 24.544], [7.698, 4.886, 20.872], [1.388, 3.307, 22.785], [3.884, 8.557, 24.548], [9.197, 10.439, 16.77], [2.745, 5.227, 21.032], [3.152, 0.295, 17.279], [10.423, 10.305, 24.173], [4.601, 2.882, 19.432], [9.169, 3.332, 20.32], [3.879, 1.563, 24.542], [10.147, 2.146, 15.414], [7.756, 1.558, 23.074], [3.272, 2.29, 17.24], [3.92, 6.806, 22.588], [2.833, 6.598, 18.646], [9.134, 8.559, 24.547], [4.98, 8.539, 20.337], [3.601, 6.796, 15.153], [3.876, 5.061, 24.548], [6.318, 5.056, 24.598], [3.913, 3.314, 22.588], [9.774, 3.251, 13.873], [5.173, 6.808, 24.173], [9.362, 6.993, 20.557], [2.507, 5.059, 23.072], [5.094, 3.015, 17.465], [3.837, 6.805, 20.464], [6.921, 5.87, 18.393], [6.639, 3.308, 22.784], [10.425, 6.808, 24.169], [6.784, 3.796, 18.513], [8.487, 6.987, 18.754], [2.476, 1.184, 21.0], [1.789, 0.263, 15.781], [9.165, 3.306, 22.59], [4.022, 6.916, 17.115], [6.005, 3.641, 20.558], [7.755, 5.058, 23.073], [0.774, 10.413, 20.628], [9.168, 10.306, 22.589], [1.069, 5.058, 24.595], [10.214, 5.103, 20.256], [3.772, 10.112, 20.366], [1.068, 1.557, 24.601], [6.325, 8.559, 24.599], [6.642, 10.307, 22.781], [5.168, 3.308, 24.171], [7.88, 8.293, 21.049], [10.273, 1.561, 20.506], [6.644, 6.809, 22.787], [5.176, 10.306, 24.172], [1.392, 10.308, 22.785], [3.918, 10.304, 22.59], [10.389, 8.649, 20.052], [9.168, 6.809, 22.587], [4.669, 0.2, 18.673], [2.511, 8.559, 23.073], [2.504, 1.558, 23.074], [7.874, 3.331, 15.178], [9.425, 2.991, 18.421], [1.394, 6.81, 22.779], [4.456, 0.056, 15.45], [10.419, 3.306, 24.174], [7.4, 2.114, 20.716], [7.76, 8.558, 23.074], [1.075, 8.556, 24.596], [1.972, 10.326, 18.925], [1.181, 3.116, 13.133], [7.099, 8.404, 15.352], [5.856, 7.421, 17.611], [7.253, 10.008, 19.411], [5.387, 5.624, 19.86], [0.614, 8.642, 14.994], [6.733, 5.906, 12.078], [0.168, 0.817, 13.121], [6.295, 1.552, 16.48], [4.553, 4.928, 14.561], [2.465, 8.648, 20.967], [5.829, 5.061, 10.44], [8.55, 2.049, 16.83], [1.95, 3.473, 19.407], [0.481, 7.762, 17.534], [2.712, 8.999, 14.752], [3.143, 8.71, 16.843], [7.797, 5.737, 16.536]]}, "structure_after_r2SCAN": {"cell_angstrom": [10.5, 10.5, 30.0], "elements": "Si O Si O O O O O O Si O O Si O O O Si O O O Si O O O Si O O O O O Si O Si Si Si Si Si Si O O O O O Si Si O O O Si O O Si O Si Si O O Si O Si O O O O Si O O O O O Si O O Hf O O O O O O O O Hf Hf O Hf O O Hf O O O O O O O O O Hf Hf Hf Hf Hf Hf Hf O Hf O O O O O Hf Hf Hf Hf O O O Hf O O O Hf O O O Hf O O O O O Hf Hf O O O O Hf O Hf O O O Ra O Ra O O Yb O O Yb O O Yb Ra Ra Yb O O", "tags": "001010011000010001111111000001010000111000110110110101100110010001101110211221221112112121212112221212111221111211212211222211222212122112121221111111111111111111", "positions_angstrom": [[4.132, 8.754, 6.101], [2.688, 8.373, 5.399], [5.448, 1.239, 15.024], [7.721, 10.191, 6.462], [6.63, 5.352, 14.261], [3.812, 10.216, 6.709], [1.936, 1.716, 6.22], [4.12, 2.895, 10.399], [1.753, 9.254, 11.176], [5.612, 3.394, 6.813], [0.353, 2.418, 8.309], [10.269, 0.332, 6.816], [8.254, 7.881, 8.637], [9.341, 2.811, 10.478], [8.756, 3.938, 8.072], [3.432, 5.638, 8.519], [9.342, 2.672, 8.903], [1.839, 1.741, 10.956], [2.005, 7.029, 12.451], [4.841, 2.714, 14.722], [3.583, 7.162, 11.97], [6.684, 2.551, 10.727], [8.226, 4.306, 12.224], [1.162, 6.819, 10.057], [0.407, 1.832, 6.771], [3.043, 1.366, 8.489], [9.001, 9.326, 8.619], [4.945, 4.82, 6.39], [0.233, 7.231, 5.721], [6.31, 0.638, 13.722], [9.237, 6.753, 6.159], [3.607, 7.366, 10.33], [8.638, 3.799, 6.445], [2.546, 6.866, 9.144], [3.883, 5.871, 6.964], [1.753, 7.31, 6.247], [1.015, 7.798, 11.368], [7.946, 4.812, 15.142], [3.923, 0.221, 10.636], [9.83, 2.774, 5.944], [2.514, 5.866, 6.069], [5.71, 3.415, 8.417], [8.367, 1.874, 12.69], [1.516, 1.603, 12.579], [7.04, 8.724, 6.243], [9.452, 5.02, 14.508], [7.59, 7.668, 12.763], [8.46, 1.379, 8.425], [5.563, 3.536, 10.002], [8.624, 10.128, 14.145], [4.424, 7.41, 6.989], [7.769, 0.367, 13.038], [5.634, 8.903, 5.439], [8.4, 8.42, 11.61], [8.056, 2.925, 11.459], [9.16, 6.843, 7.782], [8.917, 5.226, 5.732], [3.212, 1.603, 10.076], [7.96, 7.597, 10.214], [3.354, 1.25, 6.92], [6.888, 8.104, 7.765], [9.994, 8.124, 11.735], [7.098, 3.296, 6.148], [4.581, 2.198, 6.409], [8.854, 0.055, 7.575], [2.736, 0.484, 12.985], [3.924, 8.716, 12.552], [1.863, 7.658, 7.866], [7.9, 9.986, 11.647], [4.569, 6.085, 12.607], [3.109, 9.938, 11.777], [8.114, 7.74, 5.496], [9.149, 1.47, 24.535], [10.472, -0.045, 15.091], [4.772, 4.819, 16.746], [6.34, 1.467, 24.586], [9.15, 4.972, 24.533], [7.703, 4.801, 20.861], [1.41, 3.218, 22.774], [3.905, 8.468, 24.536], [9.257, 10.31, 16.75], [2.78, 5.136, 21.033], [3.202, 0.219, 17.306], [10.444, 10.216, 24.162], [4.621, 2.86, 19.426], [9.182, 3.236, 20.323], [3.9, 1.474, 24.531], [10.196, 2.064, 15.462], [7.778, 1.469, 23.062], [3.332, 2.199, 17.219], [3.941, 6.717, 22.577], [2.891, 6.516, 18.626], [9.156, 8.47, 24.536], [4.977, 8.439, 20.334], [3.671, 6.752, 15.148], [3.897, 4.972, 24.537], [6.339, 4.968, 24.587], [3.935, 3.225, 22.576], [9.839, 3.137, 13.912], [5.194, 6.718, 24.162], [9.383, 6.901, 20.555], [2.529, 4.97, 23.06], [5.119, 2.958, 17.492], [3.853, 6.692, 20.453], [6.977, 5.79, 18.404], [6.66, 3.219, 22.773], [10.447, 6.719, 24.158], [6.816, 3.721, 18.5], [8.547, 6.901, 18.736], [2.503, 1.078, 21.007], [1.812, 0.16, 15.847], [9.186, 3.217, 22.579], [4.085, 6.837, 17.116], [6.028, 3.564, 20.562], [7.777, 4.969, 23.062], [0.797, 10.339, 20.652], [9.189, 10.217, 22.578], [1.091, 4.969, 24.584], [10.214, 4.998, 20.294], [3.783, 10.008, 20.378], [1.09, 1.468, 24.59], [6.346, 8.47, 24.588], [6.664, 10.218, 22.77], [5.19, 3.219, 24.16], [7.896, 8.157, 21.055], [10.308, 1.492, 20.533], [6.665, 6.72, 22.776], [5.197, 10.217, 24.16], [1.413, 10.219, 22.774], [3.94, 10.215, 22.579], [10.4, 8.586, 20.12], [9.19, 6.72, 22.576], [4.686, 0.134, 18.702], [2.532, 8.47, 23.062], [2.526, 1.469, 23.063], [7.929, 3.197, 15.17], [9.464, 2.892, 18.424], [1.416, 6.72, 22.768], [4.47, -0.004, 15.438], [10.44, 3.217, 24.162], [7.411, 2.036, 20.705], [7.782, 8.469, 23.063], [1.097, 8.467, 24.585], [1.984, 10.24, 18.917], [1.269, 3.1, 13.186], [7.304, 8.274, 15.441], [5.923, 7.33, 17.599], [7.26, 9.834, 19.388], [5.427, 5.559, 19.842], [0.708, 8.608, 14.878], [6.756, 5.844, 12.124], [0.221, 0.837, 13.14], [6.304, 1.504, 16.47], [4.556, 4.846, 14.557], [2.474, 8.57, 20.971], [5.865, 5.01, 10.455], [8.577, 1.933, 16.855], [1.928, 3.338, 19.414], [0.604, 7.932, 17.633], [2.806, 8.916, 14.795], [3.233, 8.638, 16.873], [7.789, 5.596, 16.529]]}, "run_times": ["melt and quench of 2 cells with the learned potential PET-MAD, 64 runs (162 atoms): 2,057 to 6,083 s each on 4 vCPUs (AMD EPYC, Intel Xeon).", "r²SCAN relaxation in VASP, 128 runs (162 atoms): 1,213 to 7,098 s each on 16 vCPUs (AMD EPYC, Intel Xeon).", "HSE06 single point in VASP, 4 runs (162 atoms): 1,849 to 2,240 s each on 16 vCPUs (AMD EPYC, Intel Xeon)."]}